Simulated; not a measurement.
{"formula": "Tl3MnPa2S6", "space_group": "C2/m", "property": "Bader charges", "method": {"name": "r²SCAN+rVV10, with Bader's analysis of the density", "program": "our DFT code", "known_error": "In our tests on over 100 crystals, our DFT code's and VASP's mean charges of an element differed by 0.01 e in the median, and by about 0.3 e at most, in perchlorates, where our DFT code's match a calculation with all the electrons."}, "notes": ["A Bader charge is not an oxidation state: in a salt it's usually smaller, and in an alloy it also counts how the atoms share the space.", "Our own script averages the atoms' charges, and gives any maximum of the density on a bond between two like atoms of a non-metal or metalloid to those atoms.", "The values leave out spin–orbit coupling.", "The remaining notes are on the crystal's structure and ground state.", "Few compounds of Pa have been made, so a missing competing phase is likelier than usual.", "A partly filled 5f shell has several states in r²SCAN, and a calculation can end in one that is up to 0.1 eV per atom above the lowest, with another gap and another ranking of the magnetic orders.", "r²SCAN puts the filled 5f levels of protactinium too high and the empty ones too low, so the real gap may be much wider than r²SCAN's.", "The ground state's two gaps alone don't show whether spin–orbit coupling has inverted the bands.", "r²SCAN+rVV10 can choose the wrong magnetic order, or give one to a crystal that really has none."], "caution": "The crystal's structure or ground state is in some doubt; see the notes after the results.", "values": {"mean_charges_e": {"Tl": 0.57, "Mn": 1.26, "Pa": 2.09, "S": -1.19}, "mean_basin_volumes_Å3": {"Tl": 29.0, "Mn": 12.0, "Pa": 20.3, "S": 26.6}}, "structure": {"cell": {"a": 6.722, "b": 11.623, "c": 7.978, "beta": 106.29}, "sites": [["Tl", "2a", 0, 0, 0], ["Tl", "4g", 0, 0.334, 0], ["Mn", "2d", 0, 0.5, 0.5], ["Pa", "4h", 0, 0.1664, 0.5], ["S", "4i", 0.2453, 0, 0.7003], ["S", "8j", 0.2262, 0.3396, 0.6976]], "relaxed_in": "r²SCAN+rVV10", "starting_structure": "a calculated one from the Alexandria database"}, "ground_state": {"method": "r²SCAN+rVV10", "program": "our DFT code", "energy_above_hull_meV_per_atom": 83, "magnetic_order": "antiferromagnetic"}, "notes_on_the_results": {"notes": ["The remaining notes are on the crystal's structure and ground state.", "The ground state's moments on protactinium are the spins alone, without the orbital moments that spin–orbit coupling brings. The real moments on protactinium, and their order, may be quite different, or they may vanish."]}, "run_times": {"this_property": ["Our DFT code, r²SCAN+rVV10 single point with Bader charges (24 atoms, 80 k-points, spin-polarised): 45 s on 16 vCPUs (AMD EPYC)."]}}